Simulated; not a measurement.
{"formula": "Ca2Nb2O7", "space_group": "P2_1", "property": "band gap under pressure", "method": {"name": "r²SCAN, from cells of slightly less and more volume with the shape and atoms relaxed, at 0 K", "program": "dft", "known_error": "In our tests of r²SCAN on nine mostly stiff crystals without moments, the gap's dE/d ln V was on average 1.0 eV from the measured one and its dE/dP 7 meV per GPa, though a soft crystal's error per GPa can be many times that."}, "notes": ["The remaining notes are on the crystal's structure and ground state.", "In a wide-gap oxide of Ti, V, Nb, Ta, Mo or W, the gap in r²SCAN is typically 0 to 15% below the measured edge of absorption, by our tests."], "caution": "Some of these results are doubtful; see the notes after them.", "structure": {"cell": {"a": 7.677, "b": 5.484, "c": 13.432, "beta": 98.31}, "sites": [["Ca", "2a", 0.1398, 0, 0.0661], ["Ca", "2a", 0.2299, 0.4196, 0.4143], ["Ca", "2a", 0.2829, 0.9035, 0.6233], ["Ca", "2a", 0.3582, 0.4278, 0.8982], ["Nb", "2a", 0.0323, 0.4177, 0.616], ["Nb", "2a", 0.0784, 0.9368, 0.823], ["Nb", "2a", 0.4119, 0.4411, 0.1742], ["Nb", "2a", 0.474, 0.9172, 0.382], ["O", "2a", 0.0163, 0.0981, 0.6807], ["O", "2a", 0.05, 0.6867, 0.52], ["O", "2a", 0.0731, 0.206, 0.9047], ["O", "2a", 0.1171, 0.6111, 0.7244], ["O", "2a", 0.1358, 0.716, 0.9269], ["O", "2a", 0.1729, 0.3327, 0.1942], ["O", "2a", 0.2225, 0.9837, 0.3899], ["O", "2a", 0.2716, 0.3152, 0.5873], ["O", "2a", 0.3269, 0.0068, 0.8022], ["O", "2a", 0.3664, 0.7328, 0.1148], ["O", "2a", 0.4128, 0.2373, 0.0618], ["O", "2a", 0.4276, 0.5948, 0.3215], ["O", "2a", 0.4608, 0.685, 0.5213], ["O", "2a", 0.4963, 0.6081, 0.7274]], "relaxed_in": "r²SCAN", "starting_structure": "a calculated one from the Materials Project"}, "values": {"gap_slope_with_pressure_meV_per_GPa": null, "gap_slope_with_log_volume_eV": null, "least_direct_gap_slope_with_log_volume_eV": null, "hydrostatic_bulk_modulus_GPa": 121}, "ground_state": {"method": "r²SCAN", "program": "dft", "energy_above_hull_meV_per_atom": 0, "band_gap_eV": 3.6, "magnetic_order": "none"}, "notes_on_the_results": {"notes": ["With 2% less and more volume (steps of 0.02 in ln V), and the shape and atoms relaxed, the pressure changes by +2.56 and −2.29 GPa, which is a bulk modulus of 121 GPa. Each 1% of volume changes a by 0.21%, b by 0.32% and c by 0.47%, and the angles too.", "The r²SCAN gap changes by −12 meV when squeezed and by −5 meV when stretched. Those make no single slope. The squeezed side alone gives a dE/d ln V of 0.59 eV and the stretched side −0.26, and neither counts as a result.", "The least direct gap changes by −12 meV when squeezed and by −5 meV when stretched. Those make no single slope. The squeezed side alone gives a dE/d ln V of 0.59 eV and the stretched side −0.26, and neither counts as a result."]}, "run_times": {"this_property": ["r²SCAN relaxation in a fixed cell, 7 runs (44 atoms, 80 k-points): from 2.6 min (5 steps) to 11 min (9 steps) on 16 vCPUs, summing to 34 min.", "r²SCAN single point with band energies, 3 runs (44 atoms, 18 k-points, bands at 32 k-points): 46 to 88 s each on 16 vCPUs, summing to 3.3 min.", "Together these used 9.9 vCPU-hours."]}}